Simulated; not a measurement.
{"material": "amorphous Si₅₅Y₄₀B₅ oxynitride with 43% N", "nominal_atomic_percent": {"B": 2.03, "N": 25.53, "O": 33.84, "Si": 22.35, "Y": 16.25}, "how_its_cells_were_made": "The learned potential PET-MAD-S 1.6 cooled 6 melts of about 100 atoms (starting temperature 4100 to 4500 K) at 110 to 120 K/ps, with its pressure corrected to DFT's, to 45% of their starting temperature, and then to 300 K in a few ps. VASP, in r²SCAN+rVV10 without spin, then relaxed each glass's atoms and volume at 0 K. Springs kept the hot anions from pairing. So fast a quench leaves more disorder than a real glass has, and the composition may really crystallise or unmix.", "cell": "Number 3 of 6. One cell's values scatter about the glass's.", "atoms_in_the_cell": {"B": 2, "N": 26, "O": 34, "Si": 23, "Y": 16}, "structure": {"method": "A learned potential's quench, last relaxed in r²SCAN+rVV10 by our DFT code.", "cubic_cell_side_angstrom": 10.88, "positions_angstrom": {"B": [[3.7, 0.4, 10.62], [8.08, 7.88, 7.35]], "N": [[10.32, 5.99, 7.6], [1.06, 7.47, 5.91], [8.03, 9.51, 4.38], [4.71, 4.03, 5.09], [6.37, 5.09, 7.12], [9.48, 1.41, 10.42], [1.43, 4.01, 6.73], [3.04, 9.23, 6.98], [8.77, 4.14, 10.86], [6.99, 2.37, 8.87], [5.79, 2.81, 2.91], [9.74, 5.3, 2.57], [9.07, 6.76, 4.92], [3.07, 10.29, 9.83], [4.99, 0.86, 10.2], [6.95, 7.87, 6.4], [7.06, 1.96, 0.68], [8.0, 7.24, 8.59], [4.97, 3.66, 10.76], [1.06, 8.5, 8.76], [6.32, 5.79, 9.99], [8.81, 10.17, 1.23], [0.12, 6.1, 0.53], [10.04, 4.16, 4.92], [8.95, 2.42, 2.28], [0.64, 10.55, 10.82]], "O": [[2.23, 9.63, 1.92], [9.94, 3.0, 7.56], [7.38, 4.77, 3.96], [1.48, 6.12, 3.12], [4.48, 6.73, 5.92], [5.6, 10.85, 5.13], [2.95, 1.03, 0.83], [5.28, 7.38, 8.35], [2.49, 2.43, 8.9], [2.59, 3.29, 3.43], [0.98, 0.29, 8.22], [7.86, 0.91, 6.2], [2.79, 5.28, 0.2], [2.32, 6.32, 7.94], [3.03, 1.71, 6.46], [6.65, 8.69, 10.43], [6.29, 10.82, 7.93], [9.27, 9.79, 9.56], [6.55, 7.45, 3.78], [0.18, 9.98, 4.5], [7.44, 0.87, 3.56], [0.88, 4.57, 9.32], [10.58, 8.0, 2.51], [5.0, 5.35, 2.94], [1.04, 3.49, 0.8], [0.31, 1.91, 5.29], [3.84, 7.63, 3.58], [5.68, 7.24, 1.46], [5.74, 2.27, 6.57], [8.46, 6.7, 0.63], [0.69, 0.98, 2.29], [9.34, 8.34, 6.91], [4.0, 3.97, 7.6], [3.01, 10.58, 4.52]], "Si": [[8.73, 2.49, 0.55], [1.94, 7.98, 7.38], [0.13, 6.49, 2.29], [5.83, 4.19, 3.85], [9.82, 10.67, 10.85], [6.57, 7.36, 9.49], [10.28, 7.09, 6.24], [1.62, 0.06, 1.31], [2.67, 2.98, 7.42], [5.77, 6.69, 6.89], [1.23, 4.92, 0.01], [7.77, 7.94, 4.89], [7.22, 0.01, 4.94], [1.46, 10.03, 9.37], [9.0, 5.2, 4.17], [0.97, 5.33, 7.82], [5.17, 7.01, 2.94], [7.25, 2.05, 2.43], [6.85, 1.41, 7.45], [9.42, 5.41, 0.86], [10.72, 3.24, 6.13], [5.87, 2.33, 10.28], [5.35, 3.88, 6.62]], "Y": [[6.51, 4.95, 0.96], [4.24, 5.37, 9.4], [7.67, 8.39, 1.69], [7.21, 10.77, 10.03], [10.03, 7.75, 9.51], [4.07, 0.17, 8.08], [1.33, 0.01, 5.98], [8.14, 4.68, 8.54], [0.26, 3.08, 3.09], [3.31, 3.25, 1.31], [4.42, 9.01, 5.31], [4.09, 1.66, 4.47], [1.55, 8.61, 3.62], [0.29, 2.16, 9.24], [2.86, 5.43, 4.76], [9.64, 0.02, 3.19]]}}, "density": {"method": "The volume that VASP's r²SCAN+rVV10 gave after the learned potential's quench.", "known_error": "It was 4% from the measured density (root mean square) in 45 oxide glasses and dense films.", "g_per_cm3": 3.87}, "thermal_conductivity": {"method": "Calculated by the harmonic theory of Allen and Feldman, in r²SCAN+rVV10 without spin, by our plane-wave PAW DFT code. That relaxed the cell's atoms again at its volume, to 0.003 eV/Å, and found its force constants by perturbation theory, at 500 eV and Γ. They were interpolated to 4×4×4 wavevectors, with the long-ranged forces of the Born charges. A mode's diffusivity sums its couplings to the others by the heat flux, and we gave that sum's delta function a Gaussian's standard deviation of 1.4 meV, which is four spacings of the lower half of the modes. The modes have Bose–Einstein statistics, and the structure is frozen at every temperature. Anharmonicity, the long free paths of sound waves, any electrons' heat and a film's interfaces are left out.", "known_error": "It usually reads low, and it failed its check on films. For about 55 bulk oxide glasses at room temperature, it gave a median 0.8 of the measured value, and 0.65 to 1.1 for eight in ten. About a quarter of those were measured as diffusivities, which we multiplied by our own heat capacities. For 19 oxide and nitride films the median was 0.8 too, but that range was 0.5 to 1.6, and it predicted the changes between one laboratory's films no better than assuming none. In–Zn and In–Ga–Zn oxides read 0.45 to 0.75, and no oxide of Hf or Zr could be checked. Other temperatures are nearly unchecked, and the cold values can be much lower still, as Si₃N₄'s was at 100 K.", "at_300_k_w_per_m_k": 0.812, "along_x_y_and_z_at_300_k_w_per_m_k": [0.781, 0.805, 0.85], "by_temperature_w_per_m_k": {"100 K": 0.399, "150 K": 0.556, "200 K": 0.67, "250 K": 0.751, "300 K": 0.812, "400 K": 0.892, "500 K": 0.94, "600 K": 0.97}}, "dielectric_response": {"method": "Perturbation theory in r²SCAN+rVV10 by our DFT code, on a shifted 2×2×2 mesh, with the ions' part from the harmonic modes at Γ. One soft mode can dominate that part in a cell.", "known_error": "These weren't themselves checked against measurements. In 356 oxide cells both constants were a median 2% above those of a method in VASP, whose static constant erred by about 25% against measured oxides. That one was 1.6 to 1.8 times too high for five of nine films with much La or Zr, and only 0.4 to 0.6 of the four highest measured constants, those of Nb₂O₅, SrTa₂O₆, LaLuO₃ and a bismuth borate.", "electronic_dielectric_constant": 3.77, "static_dielectric_constant": 14.6, "mean_born_charges_e": {"B": 2.04, "N": -2.47, "O": -2.1, "Si": 3.18, "Y": 3.66}}, "run_times": ["r²SCAN+rVV10 relaxation, perturbation theory with a field and Allen–Feldman sums in our DFT code (101 atoms): 449 s on 16 vCPUs (AMD EPYC)."]}